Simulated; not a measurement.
{"formula": "Cs3AlGe2O7", "space_group": "C2/c", "property": "infrared spectrum", "method": {"name": "r²SCAN, from the harmonic vibrations at Γ and the Born charges", "program": "dft", "known_error": "In our tests of r²SCAN on 200 measured infrared and Raman lines of 41 crystals, half of the frequencies were within 1.6% and nine in ten within 7%, soft ones worst, but no intensity was compared with a measurement."}, "notes": ["By symmetry, the optical modes are 18Ag + 21Bg, seen in Raman spectra alone; and 17Au + 19Bu, seen in infrared spectra alone.", "Only a few kinds of bond are examined in naming a mode's motion, so it may also stretch others.", "The lines are at their harmonic, transverse frequencies. Stability away from Γ wasn't calculated. Intensities are areas, averaged over directions and for a mole of the formula as it's written. A relative one has the largest as 100, and is null where symmetry forbids the line. Brackets give the direction of the field that is absorbed. Only the main shares of the kinetic energy are given.", "The remaining notes are on the crystal's structure and ground state.", "The gap in r²SCAN is typically 20 to 30% too narrow, by our tests."], "values": {"infrared_active_lines": 36, "strongest_line_cm-1": 795, "its_intensity_km_per_mol": 1095, "total_intensity_km_per_mol": 5965, "highest_polar_longitudinal_frequency_cm-1": 911, "lines": [{"frequency_cm-1": 36, "symmetry": "Bg", "relative_intensity": null, "raman_active": true, "kinetic_energy": "Cs 58%, O 24%"}, {"frequency_cm-1": 45, "symmetry": "Bu (⊥ b)", "relative_intensity": 0, "raman_active": false, "kinetic_energy": "Cs 80%"}, {"frequency_cm-1": 46, "symmetry": "Ag", "relative_intensity": null, "raman_active": true, "kinetic_energy": "Cs 100%"}, {"frequency_cm-1": 46, "symmetry": "Au (∥ b)", "relative_intensity": 0, "raman_active": false, "kinetic_energy": "Cs 100%"}, {"frequency_cm-1": 49, "symmetry": "Bu (⊥ b)", "relative_intensity": 0, "raman_active": false, "kinetic_energy": "Cs 93%"}, {"frequency_cm-1": 50, "symmetry": "Bg", "relative_intensity": null, "raman_active": true, "kinetic_energy": "Cs 92%"}, {"frequency_cm-1": 55, "symmetry": "Ag", "relative_intensity": null, "raman_active": true, "kinetic_energy": "Cs 99%"}, {"frequency_cm-1": 60, "symmetry": "Bg", "relative_intensity": null, "raman_active": true, "kinetic_energy": "Cs 92%"}, {"frequency_cm-1": 62, "symmetry": "Bg", "relative_intensity": null, "raman_active": true, "kinetic_energy": "Cs 88%"}, {"frequency_cm-1": 62, "symmetry": "Au (∥ b)", "relative_intensity": 1, "raman_active": false, "kinetic_energy": "Cs 85%"}, {"frequency_cm-1": 64, "symmetry": "Bu (⊥ b)", "relative_intensity": 0, "raman_active": false, "kinetic_energy": "Cs 91%"}, {"frequency_cm-1": 67, "symmetry": "Ag", "relative_intensity": null, "raman_active": true, "kinetic_energy": "Cs 99%"}, {"frequency_cm-1": 67, "symmetry": "Ag", "relative_intensity": null, "raman_active": true, "kinetic_energy": "Cs 95%"}, {"frequency_cm-1": 69, "symmetry": "Bu (⊥ b)", "relative_intensity": 7, "raman_active": false, "kinetic_energy": "Cs 46%, Ge 27%, O 21%"}, {"frequency_cm-1": 77, "symmetry": "Au (∥ b)", "relative_intensity": 0, "raman_active": false, "kinetic_energy": "Cs 98%"}, {"frequency_cm-1": 80, "symmetry": "Bg", "relative_intensity": null, "raman_active": true, "kinetic_energy": "Cs 70%, Ge 16%"}, {"frequency_cm-1": 85, "symmetry": "Bg", "relative_intensity": null, "raman_active": true, "kinetic_energy": "O 52%, Cs 35%"}, {"frequency_cm-1": 87, "symmetry": "Au (∥ b)", "relative_intensity": 8, "raman_active": false, "kinetic_energy": "Cs 56%, Ge 21%, O 19%"}, {"frequency_cm-1": 90, "symmetry": "Bu (⊥ b)", "relative_intensity": 2, "raman_active": false, "kinetic_energy": "O 56%, Cs 30%"}, {"frequency_cm-1": 99, "symmetry": "Bu (⊥ b)", "relative_intensity": 11, "raman_active": false, "kinetic_energy": "Cs 40%, O 32%, Ge 27%"}, {"frequency_cm-1": 100, "symmetry": "Bg", "relative_intensity": null, "raman_active": true, "kinetic_energy": "Cs 50%, O 30%, Ge 21%"}, {"frequency_cm-1": 107, "symmetry": "Ag", "relative_intensity": null, "raman_active": true, "kinetic_energy": "O 53%, Ge 37%"}, {"frequency_cm-1": 109, "symmetry": "Bg", "relative_intensity": null, "raman_active": true, "kinetic_energy": "Ge 44%, O 40%"}, {"frequency_cm-1": 133, "symmetry": "Au (∥ b)", "relative_intensity": 0, "raman_active": false, "kinetic_energy": "O 72%, Ge 27%"}, {"frequency_cm-1": 134, "symmetry": "Bg", "relative_intensity": null, "raman_active": true, "kinetic_energy": "O 81%"}, {"frequency_cm-1": 152, "symmetry": "Bu (⊥ b)", "relative_intensity": 0, "raman_active": false, "kinetic_energy": "O 70%, Ge 29%"}, {"frequency_cm-1": 160, "symmetry": "Ag", "relative_intensity": null, "raman_active": true, "kinetic_energy": "Ge 50%, O 49%"}, {"frequency_cm-1": 184, "symmetry": "Bg", "relative_intensity": null, "raman_active": true, "kinetic_energy": "Ge 51%, O 44%"}, {"frequency_cm-1": 185, "symmetry": "Ag", "relative_intensity": null, "raman_active": true, "kinetic_energy": "O 81%, Ge 19%"}, {"frequency_cm-1": 196, "symmetry": "Au (∥ b)", "relative_intensity": 1, "raman_active": false, "kinetic_energy": "O 77%, Ge 22%"}, {"frequency_cm-1": 196, "symmetry": "Bg", "relative_intensity": null, "raman_active": true, "kinetic_energy": "O 71%, Al 17%"}, {"frequency_cm-1": 198, "symmetry": "Ag", "relative_intensity": null, "raman_active": true, "kinetic_energy": "O 62%, Ge 31%"}, {"frequency_cm-1": 202, "symmetry": "Au (∥ b)", "relative_intensity": 3, "raman_active": false, "kinetic_energy": "O 58%, Ge 33%"}, {"frequency_cm-1": 214, "symmetry": "Bu (⊥ b)", "relative_intensity": 0, "raman_active": false, "kinetic_energy": "O 80%"}, {"frequency_cm-1": 227, "symmetry": "Bu (⊥ b)", "relative_intensity": 2, "raman_active": false, "kinetic_energy": "O 74%, Ge 26%"}, {"frequency_cm-1": 230, "symmetry": "Au (∥ b)", "relative_intensity": 8, "raman_active": false, "kinetic_energy": "O 89%"}, {"frequency_cm-1": 247, "symmetry": "Ag", "relative_intensity": null, "raman_active": true, "kinetic_energy": "O 73%, Ge 27%"}, {"frequency_cm-1": 260, "symmetry": "Au (∥ b)", "relative_intensity": 1, "raman_active": false, "kinetic_energy": "O 73%, Ge 24%"}, {"frequency_cm-1": 268, "symmetry": "Bu (⊥ b)", "relative_intensity": 7, "raman_active": false, "kinetic_energy": "O 69%, Ge 17%"}, {"frequency_cm-1": 277, "symmetry": "Bg", "relative_intensity": null, "raman_active": true, "kinetic_energy": "O 77%"}, {"frequency_cm-1": 288, "symmetry": "Bu (⊥ b)", "relative_intensity": 37, "raman_active": false, "kinetic_energy": "O 81%, Ge 18%"}, {"frequency_cm-1": 292, "symmetry": "Bg", "relative_intensity": null, "raman_active": true, "kinetic_energy": "O 76%"}, {"frequency_cm-1": 298, "symmetry": "Ag", "relative_intensity": null, "raman_active": true, "kinetic_energy": "O 66%, Al 25%"}, {"frequency_cm-1": 305, "symmetry": "Au (∥ b)", "relative_intensity": 0, "raman_active": false, "kinetic_energy": "O 74%, Ge 18%"}, {"frequency_cm-1": 308, "symmetry": "Ag", "relative_intensity": null, "raman_active": true, "kinetic_energy": "O 76%, Ge 22%"}, {"frequency_cm-1": 320, "symmetry": "Ag", "relative_intensity": null, "raman_active": true, "kinetic_energy": "O 73%, Ge 19%"}, {"frequency_cm-1": 326, "symmetry": "Bg", "relative_intensity": null, "raman_active": true, "kinetic_energy": "O 73%, Ge 20%"}, {"frequency_cm-1": 327, "symmetry": "Bu (⊥ b)", "relative_intensity": 31, "raman_active": false, "kinetic_energy": "O 80%"}, {"frequency_cm-1": 352, "symmetry": "Bu (⊥ b)", "relative_intensity": 4, "raman_active": false, "kinetic_energy": "O 58%, Al 30%"}, {"frequency_cm-1": 379, "symmetry": "Au (∥ b)", "relative_intensity": 0, "raman_active": false, "kinetic_energy": "O 49%, Ge 37%"}, {"frequency_cm-1": 417, "symmetry": "Bg", "relative_intensity": null, "raman_active": true, "kinetic_energy": "O 83%"}, {"frequency_cm-1": 486, "symmetry": "Au (∥ b)", "relative_intensity": 2, "raman_active": false, "kinetic_energy": "O 92%"}, {"frequency_cm-1": 491, "symmetry": "Ag", "relative_intensity": null, "raman_active": true, "kinetic_energy": "O 98%"}, {"frequency_cm-1": 498, "symmetry": "Ag", "relative_intensity": null, "raman_active": true, "kinetic_energy": "O 63%, Ge 36%"}, {"frequency_cm-1": 502, "symmetry": "Au (∥ b)", "relative_intensity": 42, "raman_active": false, "kinetic_energy": "O 70%, Ge 30%"}, {"frequency_cm-1": 546, "symmetry": "Bg", "relative_intensity": null, "raman_active": true, "kinetic_energy": "O 44%, Al 42%"}, {"frequency_cm-1": 553, "symmetry": "Bu (⊥ b)", "relative_intensity": 9, "raman_active": false, "kinetic_energy": "O 47%, Al 37%, Ge 16%"}, {"frequency_cm-1": 579, "symmetry": "Au (∥ b)", "relative_intensity": 8, "raman_active": false, "kinetic_energy": "O 50%, Al 40%"}, {"frequency_cm-1": 597, "symmetry": "Bu (⊥ b)", "relative_intensity": 33, "raman_active": false, "kinetic_energy": "O 44%, Al 41%"}, {"frequency_cm-1": 607, "symmetry": "Bg", "relative_intensity": null, "raman_active": true, "kinetic_energy": "O 43%, Al 41%, Ge 16%"}, {"frequency_cm-1": 631, "symmetry": "Ag", "relative_intensity": null, "raman_active": true, "kinetic_energy": "O 46%, Al 35%, Ge 19%"}, {"frequency_cm-1": 746, "symmetry": "Bg", "relative_intensity": null, "raman_active": true, "kinetic_energy": "O 87%", "motion": "stretches Ge–O"}, {"frequency_cm-1": 747, "symmetry": "Bu (⊥ b)", "relative_intensity": 80, "raman_active": false, "kinetic_energy": "O 87%", "motion": "stretches Ge–O"}, {"frequency_cm-1": 790, "symmetry": "Bg", "relative_intensity": null, "raman_active": true, "kinetic_energy": "O 80%, Ge 18%", "motion": "stretches Ge–O"}, {"frequency_cm-1": 795, "symmetry": "Bu (⊥ b)", "relative_intensity": 100, "raman_active": false, "kinetic_energy": "O 81%, Ge 17%", "motion": "stretches Ge–O"}, {"frequency_cm-1": 800, "symmetry": "Au (∥ b)", "relative_intensity": 25, "raman_active": false, "kinetic_energy": "O 81%, Ge 18%", "motion": "stretches Ge–O"}, {"frequency_cm-1": 810, "symmetry": "Bu (⊥ b)", "relative_intensity": 30, "raman_active": false, "kinetic_energy": "O 82%", "motion": "stretches Ge–O and Al–O"}, {"frequency_cm-1": 814, "symmetry": "Ag", "relative_intensity": null, "raman_active": true, "kinetic_energy": "O 80%", "motion": "stretches Ge–O and Al–O"}, {"frequency_cm-1": 816, "symmetry": "Ag", "relative_intensity": null, "raman_active": true, "kinetic_energy": "O 82%", "motion": "stretches Ge–O"}, {"frequency_cm-1": 817, "symmetry": "Bg", "relative_intensity": null, "raman_active": true, "kinetic_energy": "O 82%", "motion": "stretches Ge–O and Al–O"}, {"frequency_cm-1": 863, "symmetry": "Au (∥ b)", "relative_intensity": 1, "raman_active": false, "kinetic_energy": "O 90%", "motion": "stretches Ge–O and Al–O"}, {"frequency_cm-1": 863, "symmetry": "Ag", "relative_intensity": null, "raman_active": true, "kinetic_energy": "O 95%", "motion": "stretches Ge–O"}, {"frequency_cm-1": 870, "symmetry": "Bg", "relative_intensity": null, "raman_active": true, "kinetic_energy": "O 86%", "motion": "stretches Ge–O and Al–O"}, {"frequency_cm-1": 873, "symmetry": "Bu (⊥ b)", "relative_intensity": 32, "raman_active": false, "kinetic_energy": "O 86%", "motion": "stretches Ge–O and Al–O"}, {"frequency_cm-1": 879, "symmetry": "Au (∥ b)", "relative_intensity": 57, "raman_active": false, "kinetic_energy": "O 83%", "motion": "stretches Al–O and Ge–O"}]}, "structure": {"cell": {"a": 9.684, "b": 17.272, "c": 7.657, "beta": 126.72}, "sites": [["Cs", "4e", 0, 0.0125, 0.25], ["Cs", "8f", 0.2112, 0.1956, 0.7307], ["Al", "4e", 0, 0.4415, 0.25], ["Ge", "8f", 0.1618, 0.4009, 0.7388], ["O", "4e", 0, 0.6444, 0.25], ["O", "8f", 0.1005, 0.3788, 0.476], ["O", "8f", 0.1403, 0.1361, 0.0607], ["O", "8f", 0.158, 0.4979, 0.2661]], "relaxed_in": "r²SCAN", "starting_structure": "a measured one from the Crystallography Open Database"}, "ground_state": {"method": "r²SCAN", "program": "dft", "energy_above_hull_meV_per_atom": 0, "magnetic_order": "none"}, "notes_on_the_results": {"notes": ["The Born charges, as means over directions and each element's atoms, are 1.33 for Cs, 2.60 for Al, 2.93 for Ge and −1.78 for O. A line's dipole needn't follow from the mean Born charges, since their principal values run from −2.89 to −1.23 for O."]}, "run_times": {"this_property": ["r²SCAN DFPT Γ-point phonons, permittivity and Born charges with their ground state (26 atoms, 3×3×3 k-mesh, further k-points of its own for the field's response): 87 s on 16 vCPUs (AMD EPYC)."]}}